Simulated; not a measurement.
{"property": "the formation energy and dipole of a step, from a vicinal face", "crystal": "MoSi₂, in the C11b structure", "terrace": "(110)", "step": "the step along [001]", "vicinal_face": "(320)", "PBEsol_sizes_ang": {"terraces' width": 11.28, "step's period": 7.82, "step's height": 2.26}, "series": ["The step along [001] on MoSi₂(110), by the terraces' width", "The step along [001] between (110) terraces, on the (320) faces of C11b crystals, by the crystal"], "method": "Plane-wave PAW DFT in VASP 6.6.1, in r²SCAN+rVV10, PBEsol, RPBE and LDA, with the datasets Si and Mo_pv (made for PBE), a cutoff of 400 eV and 0.3 eV of first-order Methfessel–Paxton smearing, from which the energies are extrapolated to none. In rVV10, b is 11.95. PBEsol relaxed the atoms, keeping their symmetry, until no force passed 0.010 eV/Å, with rough real-space projectors and 12 k-points in the whole zone. Each method's energy is a single point on that structure, stretched to the method's own bulk lattice, on 48 k-points in PBEsol and as dense a mesh in the others. Each slab's energy includes a small correction for the truncation of its Ewald sum. The runs have no spin. There is no spin–orbit, zero-point or thermal term. No reconstruction was tried, though some real faces and edges have one.", "definitions": "A vicinal face is a regular staircase of terraces and steps, each one layer high. The step's energy is the face's energy less that of its terraces, for each period or length of step, so it includes the steps' interaction at this spacing. The terraces' part is read from a straight line through the energies of relaxed flat slabs of 4 to 12 layers, whose single points have 625 k-points, at as many Mo atoms for the area projected on the terrace. That fit, and the mean that gives the terrace's work function, weight the thicker slabs more. No edge with partly filled rows or swapped atoms was tried. The dipole is the fall in the work function from the flat terrace's, times the face's area for each period of step and the vacuum's permittivity, and is positive with its positive end outward. Each slab was cut from the bulk crystal with a centre of inversion, so that its two faces are alike, and no atom is held. Lengths are in Å, and atoms are listed from the outermost in. Neighbours are those within 3.13 Å as cut. An atom's move and the mean change in its distances to them are from the slab as cut. Its d centre is the mean energy of its filled d states, relative to the Fermi level.", "known_errors": "This method missed our check against 13 measured step energies, some of which are free energies at high temperature. r²SCAN+rVV10's median error was 17% (PBEsol 11%, LDA 14%, RPBE 41%), within our mark of 20%, but only 61% of clearly different pairs came in the right order, where we asked for 80%. Its eight values on Cu, Ag, Pt and Pb were all within 20%, and two on TiN(100) within 31%. On Nb(110) it was five times the measured value, whose surface probably held oxygen. Its dipoles were 28% under the measured one on Cu(111), and 76% under on Pt(111). In PBEsol tests, steps' energies on Cu(111), Cu(100), Ru(0001), Mo(110) and Ir(111) stayed within ±1.5% in slabs 16 to 24 Å thick. Al's were up to 17% higher at 18 Å than at 24 Å with a denser k-mesh and wider smearing, and their dipoles were up to 3.5 times as large, or of the other sign. From 24 to 36 Å, four of Al's then stayed within ±3%, though their dipoles still moved by 10 to 28%. One on Ir(110) varied by ±9% from 18 to 30 Å, one on Pb(100) by ±10% from 18 to 24 Å, and one on Pb(111) by ±13% from 18 to 36 Å. On wide terraces of Cu and Ag, a k-mesh 1.7 times as dense each way moved them by 1 to 3%. Relaxing in each method moved those on Cu, Ru, Mo and TiN(100) by at most 0.5%. None of 13 steps found a lower structure when shaken in a cell twice as long.", "step_energy_meV_per_period": {"r²SCAN+rVV10": 1225, "PBEsol": 1260, "RPBE": 989, "LDA": 1291}, "step_energy_meV_per_ang": {"r²SCAN+rVV10": 156.7, "PBEsol": 161.1, "RPBE": 125.2, "LDA": 165.7}, "agreement": "The methods agree on its sign, and their range is 25% of their mean.", "changes_in_PBEsol's_energy_per_period_in_numerical_checks": {"a slab about 13 Å thick in place of 18": "+32 meV (3%)", "a k-mesh about 1.25 times as coarse each way": "-1 meV (0%)", "the two flat slabs of the nearest thicknesses in place of the line through all": "-14 meV (1%)"}, "trial_with_spin": "In r²SCAN+rVV10, on the relaxation's k-mesh and begun with 1 μB on each transition-metal atom, the thinner slab kept no moment over 0.05 μB.", "vicinal_face's_surface_energy_J_per_m2": {"r²SCAN+rVV10": 2.741, "PBEsol": 2.62, "RPBE": 2.152, "LDA": 2.687}, "vicinal_face's_work_function_eV": {"r²SCAN+rVV10": 4.47, "PBEsol": 4.45, "RPBE": 4.26, "LDA": 4.64}, "step_dipole_debye_per_period": {"r²SCAN+rVV10": -0.698, "PBEsol": -0.514, "RPBE": -0.571, "LDA": -0.497}, "change_in_PBEsol's_dipole_on_the_thinner_slab": "-0.017 debye (3%)", "in_PBEsol": {"missing_neighbours_per_period_beyond_the_terraces'": 6.0, "fall_in_the_step's_energy_by_relaxation_meV_per_period": 194, "slab": {"face": "(320)", "atoms": {"Mo": 40, "Si": 80}, "thickness_in_the_terrace's_layers": 8.0, "cell_ang": [[7.822, 0.0, 0.0], [0.0, 11.505, 0.0], [0.0, 0.0, 29.3]], "upper_face's_atoms_that_lack_neighbours": ["Si at 7.22 8.54 23.28; 6 neighbours; moved by +0.05 -0.09 +0.00; bonds -0.4%", "Si at 4.51 8.54 23.28; 6 neighbours; moved by -0.05 -0.09 +0.00; bonds -0.4%", "Mo at 1.96 8.56 23.15; 6 neighbours; moved by +0.00 -0.07 -0.13; bonds -3.4%; d centre -2.15 eV", "Si at 3.23 6.42 22.76; 8 neighbours; moved by -0.03 +0.00 -0.07; bonds -1.2%", "Si at 0.68 6.42 22.76; 8 neighbours; moved by +0.03 +0.00 -0.07; bonds -1.2%", "Mo at 5.87 6.42 22.72; 8 neighbours; moved by +0.00 +0.00 -0.11; bonds -1.3%; d centre -2.37 eV", "Si at 7.13 4.21 22.34; 8 neighbours; moved by -0.04 +0.01 -0.05; bonds -0.3%", "Si at 4.60 4.21 22.34; 8 neighbours; moved by +0.04 +0.01 -0.05; bonds -0.3%", "Mo at 1.96 4.22 22.30; 8 neighbours; moved by +0.00 +0.02 -0.10; bonds -0.8%; d centre -2.38 eV", "Si at 3.22 1.99 21.92; 8 neighbours; moved by -0.04 -0.01 -0.03; bonds -0.1%", "Si at 0.69 1.99 21.92; 8 neighbours; moved by +0.04 -0.01 -0.03; bonds -0.1%", "Mo at 5.87 2.02 21.85; 8 neighbours; moved by +0.00 +0.03 -0.10; bonds -1.2%; d centre -2.35 eV", "Si at 7.14 11.30 21.57; 8 neighbours; moved by -0.03 +0.01 +0.06; bonds +0.2%", "Si at 4.60 11.30 21.57; 8 neighbours; moved by +0.03 +0.01 +0.06; bonds +0.2%", "Mo at 1.96 11.27 21.47; 8 neighbours; moved by +0.00 -0.01 -0.04; bonds -0.8%; d centre -2.37 eV"]}}, "terrace's_surface_energy_J_per_m2": {"r²SCAN+rVV10": 2.573, "PBEsol": 2.443, "RPBE": 2.019, "LDA": 2.504}, "terrace's_work_function_eV": {"r²SCAN+rVV10": 4.18, "PBEsol": 4.24, "RPBE": 4.02, "LDA": 4.43}, "bulk_lattices_ang": {"r²SCAN+rVV10": {"a": 3.199, "c": 7.813}, "PBEsol": {"a": 3.191, "c": 7.822}, "RPBE": {"a": 3.229, "c": 7.898}, "LDA": {"a": 3.18, "c": 7.794}}, "run_times": ["r²SCAN+rVV10 fit of a bulk lattice, in VASP (3 atoms): 1,175 s on 16 vCPUs (AMD EPYC).", "PBEsol fit of a bulk lattice, in VASP (3 atoms): 464 s on 16 vCPUs (AMD EPYC).", "RPBE fit of a bulk lattice, in VASP (3 atoms): 415 s on 16 vCPUs (AMD EPYC).", "LDA fit of a bulk lattice, in VASP (3 atoms): 745 s on 16 vCPUs (AMD EPYC).", "PBEsol relaxation of a slab, in VASP, 4 runs (33 to 120 atoms): 1,354 to 4,768 s each on 32 vCPUs (AMD EPYC).", "r²SCAN+rVV10 single point of a slab, in VASP, 5 runs (33 to 120 atoms): 933 to 10,213 s each on 32 vCPUs (AMD EPYC).", "PBEsol relaxation of a slab, in VASP, 7 runs (12 to 30 atoms): 307 to 1,913 s each on 16 vCPUs (AMD EPYC, Intel Xeon).", "r²SCAN+rVV10 single point of a slab, in VASP, 7 runs (12 to 30 atoms): 735 to 4,265 s each on 16 vCPUs (AMD EPYC, Intel Xeon).", "PBEsol single point of a slab, in VASP, 5 runs (33 to 120 atoms): 1,569 to 4,721 s each on 32 vCPUs (AMD EPYC).", "PBEsol single point of a slab, in VASP, 7 runs (12 to 30 atoms): 276 to 1,912 s each on 16 vCPUs (AMD EPYC).", "RPBE single point of a slab, in VASP, 3 runs (33 to 120 atoms): 875 to 6,324 s each on 32 vCPUs (AMD EPYC, Intel Xeon).", "RPBE single point of a slab, in VASP, 7 runs (12 to 30 atoms): 281 to 1,930 s each on 16 vCPUs (AMD EPYC).", "LDA single point of a slab, in VASP, 3 runs (33 to 120 atoms): 1,580 to 5,504 s each on 32 vCPUs (AMD EPYC, Intel Xeon).", "LDA single point of a slab, in VASP, 7 runs (12 to 30 atoms): 268 to 1,947 s each on 16 vCPUs (AMD EPYC)."]}